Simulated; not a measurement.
{"formula": "Sc3Pd2Ga7", "space_group": "Cmmm", "property": "relaxed structure and formation energy", "method": {"name": "r²SCAN", "program": "dft", "known_error": "On alloys and other crystals with few anions or none in our tests, it missed measured formation enthalpies by 0.05 eV per atom and volumes by 1.5% on average. Its competing phases and elements may have used any of our builds. Put on one zero, their energies agreed within 0.13 meV per atom in nine of ten, but about one magnetic run in fifty ended in another state."}, "notes": ["A learned potential took the relaxation's first steps, and DFT finished it. No distortion of lower symmetry was looked for, except any that an order of spins or orbitals brings, so the crystal may be unstable against one.", "The hull is built from a list of measured and predicted phases of these elements, in the same method. Most of those were relaxed by a learned potential and then loosely by DFT, which in a few left the potential's cell as it was.", "In our tests the cohesive energies of 22 transition metals missed by 0.4 eV per atom on average, and a compound carries its elements' errors in proportion.", "The states at the Fermi level are averaged over about 0.1 eV.", "A label such as Sc1 counts that element's sites, in the structure's order.", "The formation energy is relative to hcp Sc (ferromagnetic in r²SCAN, unlike the real metal; the moments lower that metal by about 40 meV per Sc atom), fcc Pd (ferromagnetic in r²SCAN, unlike the real metal; the moments lower that metal by about 10 meV per Pd atom) and α-Ga.", "Our list of phases has no other structure of this formula, so none was compared."], "structure": {"cell": {"a": 4.043, "b": 26.202, "c": 3.997}, "sites": [["Sc", "2a", 0, 0, 0], ["Sc", "4j", 0, 0.3156, 0.5], ["Pd", "4i", 0, 0.133, 0], ["Ga", "2c", 0.5, 0, 0.5], ["Ga", "4i", 0, 0.225, 0], ["Ga", "4i", 0, 0.4213, 0], ["Ga", "4j", 0, 0.0781, 0.5]], "relaxed_in": "r²SCAN", "before_relaxation": {"source": "a calculated one from the Alexandria database", "space_group": "Cmmm", "cell": {"a": 4.094, "b": 26.676, "c": 3.961}, "sites": [["Sc", "2a", 0, 0, 0], ["Sc", "4j", 0, 0.3177, 0.5], ["Pd", "4i", 0, 0.1341, 0], ["Ga", "2c", 0.5, 0, 0.5], ["Ga", "4i", 0, 0.2251, 0], ["Ga", "4i", 0, 0.4205, 0], ["Ga", "4j", 0, 0.0772, 0.5]]}}, "values": {"formation_energy_eV_per_atom": -0.627, "energy_above_hull_meV_per_atom": 81, "cohesive_energy_eV_per_atom": 3.97, "band_gap_eV": 0.0, "states_at_fermi_level_per_eV_per_atom": 0.41, "unenhanced_sommerfeld_coefficient_mJ_per_K2_per_mol_of_atoms": 0.96, "density_g_per_cm3": 6.55, "volume_Å3_per_atom": 17.64, "magnetic_order": "none", "dimensions_of_bonding": 3, "is_polar": false, "nearest_neighbours_Å": {"Ga–Ga": 2.41, "Pd–Ga": 2.41, "Sc–Ga": 2.84}, "neighbours": {"Sc1": "12 Ga (4 at 2.84, 4 at 2.86 and 4 at 2.89 Å) [cuboctahedron]", "Sc2": "10 Ga at 3.04 to 3.44 Å and 4 Pd at 3.15 Å", "Pd": "5 Ga (1 at 2.41, 2 at 2.46 and 2 at 2.47 Å) and 4 Sc at 3.15 Å", "Ga1": "4 Sc at 2.84 Å and 8 Ga (4 at 2.87 and 4 at 2.88 Å) [cuboctahedron]", "Ga2": "2 Ga at 2.41 Å, 1 Pd at 2.41 Å and 6 Sc (4 at 3.04 and 2 at 3.10 Å)", "Ga3 and Ga4": "2 Pd at 2.46 to 2.47 Å (109 to 110° apart), 6 Ga at 2.84 to 2.88 Å and 4 Sc (2 at 2.86 to 2.89 and 2 at 3.42 to 3.44 Å) [distorted cuboctahedron]"}, "shortest_distances_of_other_pairs_Å": {"Sc–Sc": 3.99, "Pd–Pd": 4.0}, "lowest_mixture_of_other_formulas": [{"formula": "Sc3PdGa5", "space_group": "P-62m", "share_of_atoms": 0.656, "formation_energy_eV_per_atom": -0.79, "structure_is_by_analogy": true}, {"formula": "ScPdGa5", "space_group": "P4/mmm", "share_of_atoms": 0.219, "formation_energy_eV_per_atom": -0.491, "structure_is_by_analogy": true}, {"formula": "PdGa", "space_group": "P2_13", "share_of_atoms": 0.125, "formation_energy_eV_per_atom": -0.656, "structure_is_from": "the Materials Project"}], "energy_above_that_mixture_meV_per_atom": 81}, "notes_on_the_results": {"notes": ["No lower state came from starting with parallel or opposed spins."]}, "run_times": {"relaxation_and_ground_state": ["The learned potential PET-MAD, first guess at the structure, which DFT may not use (12 atoms): 14 s on 4 vCPUs (AMD EPYC).", "r²SCAN single point, 10 runs (12 atoms): from 10 s (192 k-points, light settings) to 27 s (42 k-points, spin-polarised) on 4 vCPUs, summing to 2.8 min.", "r²SCAN single point, 5 runs: from 8 s (12 atoms, 440 k-points) to 45 s (24 atoms, 135 k-points, spin-polarised, light settings) on 16 vCPUs, summing to 2.5 min.", "r²SCAN relaxation (12 atoms, 196 k-points, 5 steps): 16 s on 16 vCPUs (Intel Xeon).", "r²SCAN single point with band energies (12 atoms, 196 k-points, bands at 204 k-points): 21 s on 16 vCPUs (Intel Xeon).", "Together these used 62 vCPU-minutes."]}}